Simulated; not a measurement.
{"step": "HCHO* → HCO* + H*", "covered_by": "F*, 14 in the cell, or 13.6 a nm²", "face": "Ir(111)", "about": "Part of a network of reactions for the thermal atomic layer deposition of Ir on itself. The slab was cut from the crystal at rev-vdW-DF2's lattice (a = 3.859 Å), and is 11.1 Å thick, with its lowest 67% of atoms held. In rev-vdW-DF2's tests of this slab with Cl, CO and an adatom, a finer k-mesh than the energies' moved an energy of adsorption by up to 0.02 eV (1.0%), a wider cell (where the site was the same) by 0.05 eV (2.3%), and more held layers by 0.06 eV (2.9%), where the percentages are of those energies' mean size.", "method": "Plane-wave PAW DFT in our DFT code. rev-vdW-DF2 made the structures and vibrations, from starts that learned potentials proposed, and r²SCAN+rVV10, optB88-vdW and RPBE are single points on those structures. optB88-vdW is close kin to rev-vdW-DF2, so their agreement shows little. RPBE has no dispersion, so it binds large fragments too weakly, to the slab and to each other. A star marks what is adsorbed. Energies are electronic, with no zero-point energy unless they say so. PET-MAD ran with D3 dispersion. The slab is Ir96, with its lowest 64 atoms held, in a cell of 1.03 nm² by 27.5 Å, with a dipole correction. Its k-mesh is 2×2 shifted for structures and 3×3 shifted for energies, which are extrapolated from a Gaussian smearing of 0.2 eV. Each energy had a search for lower electronic states. rev-vdW-DF2's also tested for a magnet, and the other methods have spin only where it found one. In a bond or a structure the slab's atoms are marked (s) and the layer's (l), and z is from the slab's highest atom under the layer alone. Atoms count as bonded within 1.22 times the sum of their covalent radii plus 0.1 Å, and hollows of different stacking aren't told apart. Wavenumbers are with the slab held still, so by the reduced mass the stretch of a bond to one of its atoms is too low, by up to about half where that atom is much the lighter. The layer is held still too, so the stretch of a heavy atom's bond to one of its light atoms can be several times too low. The layer's copies are spectators, and whatever the equation names is added to them. Every structure has that same count, which stay whole on the slab but are arranged anew, and its energy is taken against the layer alone, as its own search arranged it, which needn't be the lowest way. What is added can squeeze the spectators into the rest of a small cell, which can cost more than on a wide face at this coverage. Only a metal atom that is added, bare or in a complex, may bond to spectators, and not if one of its ligands is their like. Any other bond to one counts as another species, and so as another step. Whether such a layer would form, or last at a process's temperature, isn't tested here. Each reactant and product is at its lowest found, in a cell of its own with the whole layer.", "the_layer_alone_in_rev-vdW-DF2": {"copies_by_their_bonds": {"F to 1 Ir": 14}}, "search": "The learned potential PET-MAD began 18 scans and 40 guesses with the bonds half made, tried tops in 80 further arrangements of the spectators, and refined the lowest. DFT tried 1 of its lowest paths, and a lower one may exist. Moves between sites, of the spectators too, are taken to be faster than the step.", "known_errors": ["Against 15 barriers of small molecules on Ru, Rh, Ir and NiAl, derived from measurements (three are those of functionals that match molecular beams, one of them RPBE), the mean absolute error was 0.41 eV (46% of the mean size) in rev-vdW-DF2, 0.50 (55%) in r²SCAN+rVV10, 0.35 (39%) in optB88-vdW and 0.16 (18%) in RPBE. On average rev-vdW-DF2 put the 7 from the gas 0.56 eV (77%) too low, the 5 splittings on the surface 0.29 eV (31%) too low and the 3 recombinations 0.28 eV (22%) too high. In rev-vdW-DF2, 29 differences between them of over 0.2 eV (0.87 on average) were 58% off, and 86% had the right sign. So rev-vdW-DF2 missed our pass mark (0.2 eV and 25%, with differences under 50% off and 85% right in sign). RPBE met it. Trends between faces are barely tested. No measured case had a halogen, a precursor or a large ligand, or was on Mo or a silicide.", "That check is of clean faces. Among spectators only two values were checked, water's binding among O on Ru and CO's barrier to burning among O on Rh (with 0.44 of a layer, against the measured 0.5), and the mean absolute error was 0.18 eV (20% of the mean size) in rev-vdW-DF2, 0.33 (37%) in r²SCAN+rVV10, 0.18 (21%) in optB88-vdW and 0.27 (30%) in RPBE. These are too few for a pass.", "A lower arrangement may exist. A fragment that is no step's reactant has seldom had such a start.", "Of 161 random states and tops on covered faces, a search twice as long from another seed found one lower by over 0.1 eV for 29 (18%), by 1.12 eV at most, and only a higher one for 25. It found one for 1 of the 2 that had none.", "In 14 random cases with no spin in the narrower cells, VASP's r²SCAN+rVV10 gave the saddles' heights over their two ends within 0.008 eV of this program's on average (1.0% of their mean size), and 0.04 eV at worst."], "outcome": "The top is a saddle that was converged on DFT's forces, with a negative curvature along its mode. DFT relaxations from its two sides gave the structures before and after it. Those could stop at 0.05 eV/Å, so either may be a shelf and no true minimum.", "top_above_the_reactants_eV": {"covered": {"rev-vdW-DF2": 0.61, "r²SCAN+rVV10": 0.57, "optB88-vdW": 0.7, "RPBE": 0.76, "range": "0.19 eV, 29% of their mean size (0.13 eV without RPBE)"}}, "top_above_the_free_molecule_eV": {"covered": {"rev-vdW-DF2": -1.12, "r²SCAN+rVV10": -1.49, "optB88-vdW": -1.08, "RPBE": -0.01, "range": "1.48 eV, 160% of their mean size (0.41 eV without RPBE)", "signs": "too near zero to tell"}, "clean": {"rev-vdW-DF2": -0.89, "r²SCAN+rVV10": -1.12, "optB88-vdW": -0.83, "RPBE": -0.12}}, "top_above_the_products_eV": {"covered": {"rev-vdW-DF2": 0.93, "r²SCAN+rVV10": 0.95, "optB88-vdW": 0.91, "RPBE": 0.85, "range": "0.10 eV, 11% of their mean size (0.04 eV without RPBE)"}, "clean": {"rev-vdW-DF2": 0.81, "r²SCAN+rVV10": 0.92, "optB88-vdW": 0.81, "RPBE": 0.83}}, "reaction_energy_eV": {"covered": {"rev-vdW-DF2": -0.33, "r²SCAN+rVV10": -0.38, "optB88-vdW": -0.21, "RPBE": -0.08, "range": "0.30 eV, 120% of their mean size (0.17 eV without RPBE)", "signs": "agree"}}, "rise_of_the_top_from_the_clean_face_eV": {"rev-vdW-DF2": -0.23, "r²SCAN+rVV10": -0.37, "optB88-vdW": -0.25, "RPBE": 0.11, "range": "0.48 eV, 200% of their mean size (0.14 eV without RPBE)", "signs": "differ, but only by RPBE's"}, "rates": {"about": "By transition-state theory, at kT/h over the highest in free energy of the top and the two sides, with no tunnelling, diffusion or count of equivalent paths. Where two fragments meet, a constant is per site, and is to be multiplied by both coverages. The adsorbate's atoms vibrate harmonically on a rigid slab, with imaginary modes and those under 50 cm⁻¹ raised to that, which understates the entropy of what is loosely bound. They leave out the layer's own vibrations and the entropy of its arrangements.", "°C": [200, 300, 400], "forward": {"rev-vdW-DF2_zero_point_change_to_the_top_eV": -0.09, "rev-vdW-DF2_prefactor_over_the_top_at_300_°C_per_s": "1.4e+12", "log10_rate_constant_per_s": {"rev-vdW-DF2": [6.6, 7.6, 8.3], "r²SCAN+rVV10": [7.0, 7.9, 8.5], "optB88-vdW": [5.6, 6.7, 7.6], "RPBE": [4.9, 6.2, 7.1], "range": [2.1, 1.7, 1.4], "range_without_RPBE": [1.4, 1.2, 0.9]}}, "backward": {"rev-vdW-DF2_zero_point_change_to_the_top_eV": 0.01, "rev-vdW-DF2_prefactor_over_the_top_at_300_°C_per_s": "6.3e+12", "log10_rate_constant_per_s": {"rev-vdW-DF2": [2.8, 4.5, 5.8], "r²SCAN+rVV10": [2.6, 4.4, 5.6], "optB88-vdW": [3.0, 4.7, 5.9], "RPBE": [3.7, 5.3, 6.4], "range": [1.1, 0.9, 0.8], "range_without_RPBE": [0.4, 0.3, 0.3]}}, "from_the_gas": {"about": "Of an ideal gas that is trapped at every collision, and then either leaves or takes this step, on 15 sites a nm². It assumes a free way to where the path begins, which may be a ready hole in the layer, so the real chance may be orders of magnitude lower.", "collisions_per_site_and_s_at_10_Pa": [15000.0, 13000.0, 12000.0], "log10_chance_per_collision_if_the_way_in_is_free": {"rev-vdW-DF2": [0.0, 0.0, 0.0], "r²SCAN+rVV10": [0.0, 0.0, 0.0], "optB88-vdW": [0.0, 0.0, 0.0], "RPBE": [-4.6, -4.5, -4.5], "range": [4.6, 4.5, 4.5], "range_without_RPBE": [0.0, 0.0, 0.0]}}}, "in_rev-vdW-DF2": {"apart": {"HCHO*": "O to 1 Ir", "HCO*": "C to 1 Ir; O to 1 Ir", "H*": "H to 1 Ir"}, "along_the_path": {"before": {"eV_against_the_top_on_the_structures_mesh": -0.61, "parting_C1–H2_Å": 1.11, "bonded": "O to 1 Ir"}, "top": {"eV_against_the_top_on_the_structures_mesh": 0.0, "parting_C1–H2_Å": 1.24, "bonded": "C to 1 Ir; H to 1 Ir; O to 1 Ir"}, "after": {"eV_against_the_top_on_the_structures_mesh": -0.46, "parting_C1–H2_Å": 2.05, "bonded": "C to 1 Ir; H to 1 Ir; O to 1 Ir"}}, "at_the_top": {"bonds_to_the_slab_Å": {"C1–Ir(s)": [2.37], "H2–Ir(s)": [1.78], "O4–Ir(s)": [2.1]}, "own_bonds_Å": {"C1–H2": 1.24, "C1–H3": 1.1, "C1–O4": 1.24}, "bader_charge_e": 0.22, "bader_charges_e": {"C1": 0.87, "H2": 0.1, "H3": 0.2, "O4": -0.95}, "work_function_eV": {"the_layer_alone": 8.56, "with_it": 7.84}, "wavenumbers_cm-1": "213i 230 251 310 392 597 831 1120 1375 1636 1659 2998", "to_the_nearest_spectators_Å": ["H2–F(l) 2.26", "C1–F(l) 2.36", "C1–F(l) 2.63"], "structure_Å": "C1 0.00 0.00 2.23; H2 0.87 0.73 1.73; H3 0.42 -0.41 3.16; O4 -1.22 0.10 2.04; Ir(s) 0.95 0.14 0.06; Ir(s) -1.71 0.17 0.00; F(l) 2.32 2.46 1.90; F(l) -0.32 -2.31 1.88; F(l) -0.35 2.58 1.88"}}, "notes": ["On the clean face, the saddle's mode hardly changes the reacting C–H distance, so it's mainly another motion, such as a turn, a slide or an approach to the slab."], "doubts": ["The barrier to getting through the layer from the gas has no estimate here, and may be what limits this step."], "run_times": ["a search for a fragment's layers with the learned potential PET-MAD (118 atoms): 2,085 s on 16 vCPUs (AMD EPYC).", "anneals by molecular dynamics, and relaxations with a learned potential, and not DFT (110 atoms): 94 s on one shared H100.", "relaxations with a learned potential, and not DFT (110 atoms): 1 s on one shared H100.", "rev-vdW-DF2 relaxation of a slab in our DFT code, 4 runs (110 atoms): 66 to 93 s each on 16 vCPUs (AMD EPYC).", "rev-vdW-DF2 single point on a slab in our DFT code, with a search for lower electronic states, 3 runs (110 to 114 atoms): 64 to 858 s each on 16 vCPUs (AMD EPYC).", "a search for a fragment's poses with the learned potential PET-MAD (100 atoms): 155 s on 16 vCPUs (AMD EPYC).", "a search for a step's saddles with the learned potential PET-MAD, 2 runs (100 to 114 atoms): 637 to 3,336 s each on 16 vCPUs (AMD EPYC, Intel Xeon).", "a search for a fragment's poses among spectators with the learned potential PET-MAD (114 atoms): 435 s on 16 vCPUs (Intel Xeon).", "rev-vdW-DF2 search for a saddle and its ends in our DFT code, with the learned potential PET-MAD choosing the steps (114 atoms): 1,334 s on 16 vCPUs (Intel Xeon).", "r²SCAN+rVV10 single point on a slab in our DFT code, with a search for lower electronic states, 2 runs (110 to 114 atoms): 237 to 309 s each on 16 vCPUs (AMD EPYC).", "optB88-vdW single point on a slab in our DFT code, with a search for lower electronic states, 2 runs (110 to 114 atoms): 61 to 143 s each on 16 vCPUs (AMD EPYC, Intel Xeon).", "RPBE single point on a slab in our DFT code, with a search for lower electronic states, 2 runs (110 to 114 atoms): 54 to 69 s each on 16 vCPUs (AMD EPYC).", "rev-vdW-DF2 force constants of an adsorbate by finite differences in our DFT code (114 atoms): 519 s on 16 vCPUs (AMD EPYC)."]}